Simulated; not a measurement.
{"formula": "KSrBeCl5", "space_group": "C2/c", "property": "electric field gradients and quadrupole couplings", "method": {"name": "r²SCAN+rVV10", "program": "dft", "known_error": "In our tests on 74 crystals, 83 quadrupole couplings of various elements lay typically 10% from the measured ones, and within 25% four times in five, though small ones can be far off."}, "notes": ["The gradients are for atoms at rest. Vzz is the tensor's principal value of largest size. A coupling is the size of eQVzz/h, for the isotope's tabulated quadrupole moment Q (Stone, IAEA, INDC(NDS)-0833, 2021). A site's number counts its element's sites in the structure's order.", "The remaining notes are on the crystal's structure and ground state.", "The gap of a halide in r²SCAN+rVV10 is typically 25 to 35% too narrow, by our tests."], "caution": "Some of these results are doubtful; see the notes after them.", "values": {"sites": {"K": {"Vzz_1e21_V_per_m2": -2.45, "asymmetry": 0.89, "isotope": "39K", "quadrupole_coupling_size_MHz": 3.57, "highest_NQR_line_MHz": 2.01}, "Sr": {"Vzz_1e21_V_per_m2": -7.29, "asymmetry": 0.42, "isotope": "87Sr", "quadrupole_coupling_size_MHz": 53.8, "highest_NQR_line_MHz": 8.84}, "Be": {"Vzz_1e21_V_per_m2": 0.024, "asymmetry": 0.4, "isotope": "9Be", "quadrupole_coupling_size_MHz": 0.03, "highest_NQR_line_MHz": 0.016}, "Cl1": {"Vzz_1e21_V_per_m2": -1.92, "asymmetry": 0.52, "Vzz_axis": "at 83° to its shortest bond (to Sr)", "isotope": "35Cl", "quadrupole_coupling_size_MHz": 3.8, "highest_NQR_line_MHz": 1.98}, "Cl2": {"Vzz_1e21_V_per_m2": 9.68, "asymmetry": 0.14, "Vzz_axis": "towards a neighbouring Be", "isotope": "35Cl", "quadrupole_coupling_size_MHz": 19.1, "highest_NQR_line_MHz": 9.59}, "Cl3": {"Vzz_1e21_V_per_m2": 9.44, "asymmetry": 0.07, "Vzz_axis": "towards a neighbouring Be", "isotope": "35Cl", "quadrupole_coupling_size_MHz": 18.7, "highest_NQR_line_MHz": 9.33}}}, "structure": {"cell": {"a": 8.732, "b": 11.717, "c": 9.688, "beta": 112.86}, "sites": [["K", "4e", 0, 0.3624, 0.25], ["Sr", "4a", 0, 0, 0], ["Be", "4e", 0, 0.6878, 0.25], ["Cl", "4e", 0, 0.1106, 0.25], ["Cl", "8f", 0.1274, 0.2132, 0.6581], ["Cl", "8f", 0.1567, 0.4139, 0.9184]], "relaxed_in": "r²SCAN+rVV10", "starting_structure": "a calculated one from the Alexandria database"}, "ground_state": {"method": "r²SCAN+rVV10", "program": "dft", "energy_above_hull_meV_per_atom": 77, "magnetic_order": "none"}, "notes_on_the_results": {"notes": ["By Löwdin's projections, Cl1's p orbital along the axis of Vzz holds 1.87 electrons, and the two across it 1.84 each on average; Cl2's p orbital along the axis of Vzz holds 1.70 electrons, and the two across it 1.89 each on average; Cl3's p orbital along the axis of Vzz holds 1.70 electrons, and the two across it 1.89 each on average. These counts move charge from anions to cations, so they compare only between sites with like neighbours, and to about 0.03 electron. In our tests an imbalance of under 0.2 electron followed the gradient poorly.", "Where the asymmetry is near 1, Vzz's sign and axis say little."]}, "run_times": {"this_property": ["r²SCAN+rVV10 single point with electric field gradients (16 atoms, 100 k-points): 11 s on 16 vCPUs (Intel Xeon).", "r²SCAN+rVV10 single point (16 atoms, 100 k-points): 17 s on 16 vCPUs (Intel Xeon).", "Together these used 7.5 vCPU-minutes."]}}